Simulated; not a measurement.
{"formula": "AgBr", "space_group": "Fm-3m", "property": "the electronic and static permittivities, Born charges and optical vibrations at Γ", "method": {"name": "the dielectric response, starting from the crystal as relaxed in HSE06", "program": "our DFT code", "run_in": "HSE06", "as_run": ["Our DFT code calculated the response to a field and the vibrations at Γ by perturbation theory in HSE06, for the relaxed crystal."], "by_quantity": ["birefringence: HSE06, of the electrons alone, at long wavelengths; in size", "refractive index: HSE06, of the electrons alone, at long wavelengths"], "in_general": "Perturbation theory gives the electronic permittivity and, except in most magnets, the Born charges. Where it can't take the ground state's functional, another stands in. Harmonic vibrations give the ions' part. Against measurements, r²SCAN's electronic permittivity was typically 5% off (HSE06's 2%), at worst 31% high or 66% low, and the top frequency 3%. Across 120 crystals, r²SCAN's static permittivity was typically 4% off below 20, and 21% above. Our DFT code gives the electrons' response and force constants. A repeat uses VASP. Our own scripts take slopes where runs give only forces or Berry phases, impose symmetry and sum rules, find the modes, and apply Gonze and Lee's formulas."}, "notes": ["Our DFT code calculated the response to a field and the vibrations at Γ by perturbation theory in HSE06, for the relaxed crystal."], "structure": {"cell": {"a": 5.836}, "sites": [["Ag", "4a", 0, 0, 0], ["Br", "4b", 0.5, 0.5, 0.5]], "relaxed_in": "HSE06", "starting_structure": "a measured one from the Crystallography Open Database"}, "values": {"electronic_permittivity": 4.78, "static_permittivity": 16.1, "refractive_index": 2.186, "birefringence": 0, "lowest_optical_vibration_at_Γ_in_cm⁻¹": 67, "highest_vibration_at_Γ_without_the_longitudinal_shift_in_cm⁻¹": 67, "highest_vibration_at_Γ_with_the_longitudinal_shift_in_cm⁻¹": 122}, "notes_on_the_results": {"notes": ["Electronic permittivity ε∞, with the ions held: 4.78. Well below the gap and above the vibrations, the mean gives a refractive index of 2.186.", "Born charges in e, as means over directions: Ag +1.52, Br −1.52.", "Static permittivity, with the ions free and the cell held: 16.1. The ions' part comes from the vibration at 67 cm⁻¹, whose kinetic energy is 57% Br and 43% Ag.", "Optical vibrations at Γ, without the longitudinal shift, in cm⁻¹: 67* (×3). Those marked * are infrared-active. With the field that a long polar wave brings, the highest frequency in any direction is 122 cm⁻¹."]}, "run_times": {"this_calculation": ["Our DFT code, HSE06 DFPT Γ-point phonons with their ground state (2 atoms, 6×6×6 k-mesh): 33 s on 16 vCPUs (Intel Xeon).", "Our DFT code, HSE06 single point (2 atoms, 4×4×4 k-mesh): 2 s on 16 vCPUs (Intel Xeon).", "Our DFT code, HSE06 DFPT permittivity and Born charges with their ground state (2 atoms, 4×4×4 k-mesh, 4×4×4 k-mesh for the field's response in a reduced basis, 3×3×3 k-mesh for the exact exchange in that response): 16 s on 16 vCPUs (Intel Xeon).", "Together these used 14 vCPU-minutes."]}}